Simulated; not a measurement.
{"material": "Nb₃Au₂ on c-BN(001)", "family": "contacts to nitride semiconductors", "design": {"semiconductor": "c-BN", "face": "(001)", "contact": "Nb3Au2"}, "name": "Nb₃Au₂ on c-BN(001)", "semiconductor": "c-BN", "semiconductor_face": "(001)", "contact": "Nb3Au2", "contact_structure": "relaxed from COD 1510447", "contact_space_group": "I4/mmm", "spin": "none, so any magnetic order is left out", "terminating_element": null, "segregated_element": null, "method": "Periodic cells of alternating semiconductor and contact, each with two interfaces and its own orientation of the contact, which takes the strain. The learned potential PET-MAD chose each cell's endings and arrangement. Our DFT code then relaxed all but the semiconductor's middle in r²SCAN (PAW, 480 eV). A barrier joins r²SCAN's Fermi level to the bulk's HSE06 band edges through the electrostatic potential in that middle, with spin–orbit coupling in the valence edge. It and the interface energy are means of the cell's two interfaces. The interface energy is against the bulk semiconductor and the strained contact, whose strain energy is the learned potential's, at the chemical potentials given, which are in the middle of any range that is left free, and against the pure element for any added atoms. That with no reservoir has each cell at the potentials that favour it least, of those that the two crystals allow. A relaxation has settled once its forces are under 0.12 eV/Å and the next step promises under 0.03 eV, or once they are under 0.35 eV/Å and two steps have gained under 0.03 eV.", "check_against_measurements": {"summary": "This method failed its comparison with measurements on such contacts. Against published electron barriers of 13 contacts on GaN and AlN, it was 1.16 eV off (root mean square), though studies of n-type and p-type layers differ by more than that among themselves. Within one study, the difference between two contacts was 1.00 eV off, which is worse than the 0.42 eV of predicting none. AlGaN₂, BN, most compounds and interface energies are unchecked. That comparison came before the search was made to favour stoichiometric faces, and a rerun of most of its cases was still worse than predicting none. The calculated gaps of GaN and AlN are 3.15 and 5.61 eV, against a measured 3.43 (Liu et al., MRS Proceedings) and 6.02 (Physical Review B 82, 075208, 2010). So these values are this method's, and aren't known to be a real contact's.", "properties": {}}, "notes": ["every interface is clean and at 0 K; the search lets the outer 3 to 4 Å of each crystal mix, which for a reactive metal can take up most or all of the contact, as that may be only 11 Å thick", "the search is short and can miss the lowest arrangement, and the barriers have no image lowering or band bending", "the k-mesh is shifted to leave out the zone's centre, so states at a band's very edge aren't sampled; a negative barrier means that the Fermi level lies in the band, and its size is rough", "VASP supplied the band edges' small steps from the k-mesh to the true extrema, and the spin–orbit shift", "in choosing the cells, any more or less N than a stoichiometric face has was priced at whichever end of the semiconductor's range of chemical potentials favours it least"], "electron_barrier_eV": 3.33, "hole_barrier_eV": 2.45, "hse06_band_gap_eV": 5.78, "interface_energy_J_per_m2": 3.61, "interface_energy_with_no_reservoir_J_per_m2": 3.72, "values_are": "means over the cells", "cells_without_a_result": 0, "barrier_standard_error_eV": 0.19, "barrier_standard_error_is": "from the 0.27 eV by which such a contact's cells usually scatter", "chemical_potentials_against_the_elements_eV": {"B": -1.32, "N": -1.32, "Nb": -0.16, "Au": -0.24}, "cells": [{"contact_face": "(001)", "contact_strains_percent": [6.2, 6.2], "area_angstrom2": 26.1, "formula": "Au8B38N38Nb10", "electron_barrier_eV": 3.32, "hole_barrier_eV": 2.46, "interface_energy_J_per_m2": 3.64, "k_mesh": [6, 6, 1], "largest_force_eV_per_angstrom": 0.234, "relaxation_settled": true, "thickest_mixed_layer_angstrom": 0.0, "contact_atoms": 18, "contact_atoms_over_3.6_angstrom_from_the_semiconductors": 10, "structure_from_the_learned_potential": {"lattice_angstrom": [[5.11, 0.0, 0.0], [0.0, 5.11, 0.0], [2.002, -0.388, 30.612]], "species": ["Au", "Au", "Au", "Au", "Nb", "Nb", "B", "N", "N", "N", "B", "B", "B", "B", "N", "N", "N", "N", "B", "B", "B", "B", "N", "N", "N", "N", "B", "B", "B", "B", "N", "N", "N", "N", "B", "B", "B", "B", "N", "N", "N", "N", "B", "B", "B", "B", "N", "N", "N", "N", "B", "B", "B", "B", "N", "N", "N", "N", "B", "B", "B", "B", "N", "N", "N", "N", "B", "B", "B", "B", "N", "N", "N", "N", "B", "B", "B", "B", "N", "N", "N", "B", "Nb", "Nb", "Au", "Au", "Au", "Au", "Nb", "Nb", "Nb", "Nb", "Nb", "Nb"], "cartesian_positions_angstrom": [[1.665, 3.599, -12.404], [4.399, 1.338, -12.378], [4.205, 3.96, -11.046], [1.884, 0.974, -10.953], [4.492, 1.402, -9.486], [1.256, 3.363, -9.342], [3.969, 3.706, -8.799], [3.025, 2.617, -8.519], [1.216, 5.038, -8.129], [3.838, 5.003, -8.055], [2.508, 0.013, -7.265], [0.022, 5.096, -7.206], [2.297, 2.567, -7.182], [0.391, 2.573, -7.141], [2.531, 1.276, -6.336], [0.013, 1.294, -6.333], [2.528, 3.84, -6.299], [0.018, 3.814, -6.292], [3.828, 1.298, -5.438], [3.828, 3.816, -5.423], [1.285, 1.268, -5.392], [1.286, 3.84, -5.374], [3.834, 0.005, -4.535], [3.826, 2.553, -4.516], [1.281, 2.55, -4.5], [1.276, 5.112, -4.498], [2.557, 2.553, -3.603], [2.562, 0.003, -3.609], [5.108, 2.553, -3.607], [5.104, 0.003, -3.609], [2.555, 3.832, -2.71], [2.555, 1.278, -2.71], [5.11, 3.832, -2.71], [5.11, 1.278, -2.71], [3.832, 1.278, -1.807], [3.832, 3.832, -1.807], [1.278, 1.278, -1.807], [1.278, 3.832, -1.807], [3.832, 2.555, -0.903], [3.832, 5.11, -0.903], [1.278, 2.555, -0.903], [1.278, 5.11, -0.903], [0.0, 0.0, 0.0], [0.0, 2.555, 0.0], [2.555, 0.0, 0.0], [2.555, 2.555, 0.0], [0.0, 1.278, 0.903], [0.0, 3.832, 0.903], [2.555, 1.278, 0.903], [2.555, 3.832, 0.903], [1.278, 3.832, 1.807], [1.278, 1.278, 1.807], [3.832, 3.832, 1.807], [3.832, 1.278, 1.807], [1.278, 5.11, 2.71], [1.278, 2.555, 2.71], [3.832, 5.11, 2.71], [3.832, 2.555, 2.71], [2.558, 2.56, 3.609], [2.558, -0.006, 3.609], [-0.002, 2.557, 3.607], [-0.002, -0.003, 3.604], [2.556, 1.278, 4.498], [5.105, 1.273, 4.498], [-0.002, 3.837, 4.516], [2.56, 3.83, 4.532], [1.286, 1.268, 5.375], [3.822, 1.27, 5.39], [1.262, 3.837, 5.422], [3.853, 3.836, 5.436], [1.259, 2.537, 6.294], [1.287, 0.024, 6.3], [3.849, 2.54, 6.331], [3.834, 0.024, 6.335], [0.018, 2.163, 7.137], [0.015, 0.254, 7.183], [2.542, 2.533, 7.206], [2.571, 0.046, 7.266], [2.453, 3.826, 8.056], [2.487, 1.338, 8.127], [0.065, 4.634, 8.52], [1.158, 3.694, 8.8], [0.812, 1.297, 9.338], [3.962, 3.172, 9.488], [3.538, 0.668, 10.956], [1.414, 3.445, 11.045], [3.908, 3.263, 12.378], [1.048, 0.866, 12.41], [3.669, 0.746, 13.85], [1.271, 3.385, 13.888], [1.195, 0.801, 15.311], [3.752, 3.353, 15.308], [3.81, 0.729, 16.764], [1.144, 3.421, 16.727]]}, "structure_relaxed_in_r2scan": {"lattice_angstrom": [[5.11, 0.0, 0.0], [0.0, 5.11, 0.0], [1.957, -0.343, 30.593]], "species": ["Au", "Au", "Au", "Au", "Nb", "Nb", "B", "N", "N", "N", "B", "B", "B", "B", "N", "N", "N", "N", "B", "B", "B", "B", "N", "N", "N", "N", "B", "B", "B", "B", "N", "N", "N", "N", "B", "B", "B", "B", "N", "N", "N", "N", "B", "B", "B", "B", "N", "N", "N", "N", "B", "B", "B", "B", "N", "N", "N", "N", "B", "B", "B", "B", "N", "N", "N", "N", "B", "B", "B", "B", "N", "N", "N", "N", "B", "B", "B", "B", "N", "N", "N", "B", "Nb", "Nb", "Au", "Au", "Au", "Au", "Nb", "Nb", "Nb", "Nb", "Nb", "Nb"], "cartesian_positions_angstrom": [[1.695, 3.552, -12.352], [4.403, 1.302, -12.352], [4.24, 3.92, -11.007], [1.885, 0.922, -10.966], [4.504, 1.4, -9.474], [1.315, 3.338, -9.31], [4.006, 3.677, -8.768], [3.038, 2.599, -8.488], [1.205, 5.037, -8.147], [3.847, 4.988, -8.059], [2.518, 0.001, -7.279], [0.02, 5.095, -7.213], [2.325, 2.564, -7.178], [0.359, 2.591, -7.172], [2.525, 1.278, -6.343], [0.013, 1.301, -6.349], [2.531, 3.836, -6.305], [0.021, 3.82, -6.296], [3.83, 1.3, -5.452], [3.827, 3.82, -5.43], [1.28, 1.271, -5.402], [1.285, 3.839, -5.381], [3.835, 0.009, -4.543], [3.826, 2.553, -4.518], [1.281, 2.551, -4.502], [1.279, 5.114, -4.503], [2.552, 2.553, -3.609], [2.567, 0.004, -3.616], [5.111, 2.552, -3.612], [5.101, 0.004, -3.618], [2.555, 3.832, -2.71], [2.555, 1.278, -2.71], [5.11, 3.832, -2.71], [5.11, 1.278, -2.71], [3.832, 1.278, -1.807], [3.832, 3.832, -1.807], [1.278, 1.278, -1.807], [1.278, 3.832, -1.807], [3.832, 2.555, -0.903], [3.832, 5.11, -0.903], [1.278, 2.555, -0.903], [1.278, 5.11, -0.903], [0.0, 0.0, 0.0], [0.0, 2.555, 0.0], [2.555, 0.0, 0.0], [2.555, 2.555, 0.0], [0.0, 1.278, 0.903], [0.0, 3.832, 0.903], [2.555, 1.278, 0.903], [2.555, 3.832, 0.903], [1.278, 3.832, 1.807], [1.278, 1.278, 1.807], [3.832, 3.832, 1.807], [3.832, 1.278, 1.807], [1.278, 5.11, 2.71], [1.278, 2.555, 2.71], [3.832, 5.11, 2.71], [3.832, 2.555, 2.71], [2.559, 2.556, 3.617], [2.56, -0.016, 3.614], [-0.003, 2.552, 3.612], [-0.004, -0.001, 3.609], [2.558, 1.27, 4.502], [5.108, 1.272, 4.502], [0.0, 3.836, 4.519], [2.564, 3.825, 4.538], [1.284, 1.263, 5.384], [3.826, 1.271, 5.399], [1.268, 3.83, 5.43], [3.854, 3.832, 5.45], [1.266, 2.528, 6.3], [1.282, 0.014, 6.309], [3.856, 2.538, 6.347], [3.835, 0.027, 6.341], [0.034, 2.19, 7.173], [0.01, 0.225, 7.179], [2.543, 2.529, 7.215], [2.56, 0.031, 7.28], [2.438, 3.81, 8.058], [2.482, 1.344, 8.146], [0.046, 4.622, 8.488], [1.127, 3.654, 8.768], [0.783, 1.236, 9.308], [3.962, 3.16, 9.476], [3.475, 0.677, 10.968], [1.386, 3.405, 11.007], [3.883, 3.28, 12.354], [0.993, 0.83, 12.352], [3.637, 0.76, 13.826], [1.238, 3.354, 13.866], [1.164, 0.799, 15.296], [3.715, 3.351, 15.3], [3.766, 0.731, 16.771], [1.123, 3.422, 16.732]]}}, {"contact_face": "(001)", "contact_strains_percent": [-5.0, -5.0], "area_angstrom2": 52.2, "formula": "Au20B74N74Nb25", "electron_barrier_eV": 3.35, "hole_barrier_eV": 2.43, "interface_energy_J_per_m2": 3.57, "k_mesh": [4, 4, 1], "largest_force_eV_per_angstrom": 0.21, "relaxation_settled": true, "thickest_mixed_layer_angstrom": 0.0, "contact_atoms": 45, "contact_atoms_over_3.6_angstrom_from_the_semiconductors": 25, "structure_from_the_learned_potential": {"lattice_angstrom": [[5.11, 5.11, 0.0], [-5.11, 5.11, 0.0], [-3.37, 1.094, 32.338]], "species": ["Au", "Au", "Au", "Au", "Au", "Nb", "Nb", "Nb", "Nb", "Nb", "B", "N", "N", "N", "N", "N", "B", "B", "B", "B", "B", "B", "B", "B", "N", "N", "N", "N", "N", "N", "N", "N", "B", "B", "B", "B", "B", "B", "B", "B", "N", "N", "N", "N", "N", "N", "N", "N", "B", "B", "B", "B", "B", "B", "B", "B", "N", "N", "N", "N", "N", "N", "N", "N", "B", "B", "B", "B", "B", "B", "B", "B", "N", "N", "N", "N", "N", "N", "N", "N", "B", "B", "B", "B", "B", "B", "B", "B", "N", "N", "N", "N", "N", "N", "N", "N", "B", "B", "B", "B", "B", "B", "B", "B", "N", "N", "N", "N", "N", "N", "N", "N", "B", "B", "B", "B", "B", "B", "B", "B", "N", "N", "N", "N", "N", "N", "N", "N", "B", "B", "B", "B", "B", "B", "B", "B", "N", "N", "N", "N", "N", "N", "N", "N", "B", "B", "B", "B", "B", "B", "B", "B", "N", "N", "N", "N", "N", "B", "Nb", "Nb", "Nb", "Nb", "Nb", "Au", "Au", "Au", "Au", "Au", "Au", "Au", "Au", "Au", "Au", "Nb", "Nb", "Nb", "Nb", "Nb", "Nb", "Nb", "Nb", "Nb", "Nb", "Nb", "Nb", "Nb", "Nb", "Nb", "Au", "Au", "Au", "Au", "Au"], "cartesian_positions_angstrom": [[-3.402, 4.826, -11.36], [0.395, 6.799, -11.107], [3.554, 5.661, -11.057], [-0.378, 3.892, -11.047], [2.687, 2.891, -11.008], [-2.559, 2.746, -9.734], [0.682, 1.604, -9.646], [-1.611, 5.776, -9.297], [-0.027, 9.013, -9.292], [1.344, 5.001, -9.107], [3.659, 5.718, -8.417], [-3.798, 5.193, -8.185], [-1.253, 7.594, -8.112], [-1.277, 2.195, -8.098], [1.279, 7.52, -8.104], [1.267, 2.819, -8.098], [2.561, 2.623, -7.28], [0.013, 2.576, -7.236], [-0.012, 7.596, -7.224], [-2.626, 5.127, -7.207], [-5.032, 5.137, -7.203], [2.527, 7.602, -7.186], [0.063, 5.122, -7.186], [2.466, 5.145, -7.123], [-2.548, 3.827, -6.349], [-0.04, 3.847, -6.324], [-2.559, 6.399, -6.313], [0.01, 8.942, -6.324], [2.578, 3.863, -6.306], [0.027, 1.286, -6.301], [-0.008, 6.365, -6.28], [2.53, 6.377, -6.241], [-3.837, 3.827, -5.41], [1.278, 3.838, -5.4], [-1.265, 8.953, -5.403], [-1.288, 3.842, -5.408], [-3.818, 6.39, -5.396], [-1.291, 6.386, -5.396], [-1.268, 1.278, -5.391], [1.263, 6.38, -5.36], [-3.822, 5.104, -4.509], [-1.275, 7.672, -4.509], [1.28, 2.56, -4.512], [3.841, 5.115, -4.505], [-1.274, 2.558, -4.509], [1.271, 7.669, -4.5], [-1.288, 5.109, -4.501], [1.27, 5.106, -4.491], [5.113, 5.112, -3.608], [0.003, 2.557, -3.609], [-2.552, 2.555, -3.606], [-2.555, 5.111, -3.602], [2.559, 2.555, -3.609], [2.559, 5.108, -3.602], [-0.006, 5.108, -3.599], [-0.004, 7.666, -3.602], [0.0, 1.278, -2.71], [0.0, 3.832, -2.71], [-2.555, 3.832, -2.71], [-2.555, 6.387, -2.71], [2.555, 3.832, -2.71], [2.555, 6.387, -2.71], [0.0, 6.387, -2.71], [0.0, 8.942, -2.71], [-3.832, 3.832, -1.807], [1.278, 1.278, -1.807], [3.832, 6.387, -1.807], [-1.278, 3.832, -1.807], [-1.278, 6.387, -1.807], [3.832, 3.832, -1.807], [1.278, 3.832, -1.807], [1.278, 6.387, -1.807], [-3.832, 5.11, -0.903], [1.278, 2.555, -0.903], [-1.278, 2.555, -0.903], [-1.278, 5.11, -0.903], [-1.278, 7.665, -0.903], [3.832, 5.11, -0.903], [1.278, 5.11, -0.903], [1.278, 7.665, -0.903], [-2.555, 2.555, 0.0], [-2.555, 5.11, 0.0], [5.11, 5.11, 0.0], [0.0, 2.555, 0.0], [0.0, 5.11, 0.0], [0.0, 7.665, 0.0], [2.555, 2.555, 0.0], [2.555, 5.11, 0.0], [-2.555, 3.832, 0.903], [-2.555, 6.387, 0.903], [0.0, 1.278, 0.903], [0.0, 3.832, 0.903], [0.0, 6.387, 0.903], [0.0, 8.942, 0.903], [2.555, 3.832, 0.903], [2.555, 6.387, 0.903], [3.832, 6.387, 1.807], [-1.278, 3.832, 1.807], [-3.832, 3.832, 1.807], [1.278, 1.278, 1.807], [1.278, 3.832, 1.807], [1.278, 6.387, 1.807], [-1.278, 6.387, 1.807], [3.832, 3.832, 1.807], [-1.278, 2.555, 2.71], [-1.278, 5.11, 2.71], [-3.832, 5.11, 2.71], [1.278, 2.555, 2.71], [1.278, 5.11, 2.71], [1.278, 7.665, 2.71], [-1.278, 7.665, 2.71], [3.832, 5.11, 2.71], [5.113, 5.103, 3.615], [0.002, 2.563, 3.613], [2.557, 7.66, 3.609], [-2.554, 5.109, 3.605], [2.556, 2.563, 3.613], [2.556, 5.108, 3.607], [-0.003, 5.116, 3.612], [-0.0, 7.66, 3.614], [-0.011, 3.847, 4.511], [-2.557, 3.832, 4.504], [0.015, 1.278, 4.509], [2.562, 6.374, 4.505], [0.003, 8.932, 4.522], [-0.01, 6.386, 4.518], [2.555, 3.837, 4.52], [-2.557, 6.392, 4.515], [1.276, 6.369, 5.387], [-1.255, 1.261, 5.382], [1.284, 8.924, 5.402], [1.269, 3.854, 5.407], [-1.292, 3.843, 5.4], [1.28, 1.298, 5.406], [-1.285, 6.405, 5.422], [-1.274, 8.928, 5.426], [1.277, 7.631, 6.286], [-1.281, 2.556, 6.279], [-3.82, 5.106, 6.315], [1.281, 5.11, 6.32], [1.253, 2.6, 6.317], [3.876, 5.11, 6.322], [-1.316, 5.101, 6.346], [-1.286, 7.666, 6.357], [2.559, 7.543, 7.107], [-0.036, 2.556, 7.158], [-2.6, 5.244, 7.21], [-0.029, 5.155, 7.216], [0.052, 10.137, 7.222], [2.624, 5.13, 7.24], [0.031, 7.627, 7.259], [2.5, 2.627, 7.289], [0.253, 8.886, 8.106], [-2.812, 6.445, 8.106], [2.645, 6.436, 8.112], [-0.056, 6.35, 8.114], [2.611, 3.914, 8.164], [-0.388, 3.677, 8.644], [0.162, 1.545, 9.184], [-2.697, 3.119, 9.268], [1.229, 5.161, 9.336], [-1.581, 5.806, 9.573], [-0.952, 8.992, 9.657], [2.109, 2.681, 11.091], [-3.845, 4.902, 11.164], [3.291, 6.041, 11.141], [0.402, 7.093, 11.181], [-0.646, 3.682, 11.179], [-2.746, 2.882, 12.973], [-1.714, 5.877, 12.833], [0.235, 1.754, 13.008], [-0.838, 9.0, 12.874], [1.32, 4.875, 12.842], [-0.707, 3.894, 14.546], [0.282, 6.932, 14.515], [2.326, 2.811, 14.538], [-3.82, 4.873, 14.559], [3.294, 5.888, 14.591], [1.292, 4.882, 16.183], [-2.79, 2.845, 16.187], [-0.744, 8.96, 16.168], [-1.767, 5.905, 16.166], [0.269, 1.818, 16.185], [-0.779, 3.872, 17.805], [0.306, 6.918, 17.823], [2.361, 2.851, 17.776], [-3.843, 4.873, 17.807], [3.332, 5.893, 17.836], [1.29, 4.851, 19.443], [-2.826, 2.895, 19.528], [-0.72, 8.879, 19.514], [-1.79, 5.913, 19.417], [0.305, 1.866, 19.361]]}, "structure_relaxed_in_r2scan": {"lattice_angstrom": [[5.11, 5.11, 0.0], [-5.11, 5.11, 0.0], [-3.323, 1.115, 32.267]], "species": ["Au", "Au", "Au", "Au", "Au", "Nb", "Nb", "Nb", "Nb", "Nb", "B", "N", "N", "N", "N", "N", "B", "B", "B", "B", "B", "B", "B", "B", "N", "N", "N", "N", "N", "N", "N", "N", "B", "B", "B", "B", "B", "B", "B", "B", "N", "N", "N", "N", "N", "N", "N", "N", "B", "B", "B", "B", "B", "B", "B", "B", "N", "N", "N", "N", "N", "N", "N", "N", "B", "B", "B", "B", "B", "B", "B", "B", "N", "N", "N", "N", "N", "N", "N", "N", "B", "B", "B", "B", "B", "B", "B", "B", "N", "N", "N", "N", "N", "N", "N", "N", "B", "B", "B", "B", "B", "B", "B", "B", "N", "N", "N", "N", "N", "N", "N", "N", "B", "B", "B", "B", "B", "B", "B", "B", "N", "N", "N", "N", "N", "N", "N", "N", "B", "B", "B", "B", "B", "B", "B", "B", "N", "N", "N", "N", "N", "N", "N", "N", "B", "B", "B", "B", "B", "B", "B", "B", "N", "N", "N", "N", "N", "B", "Nb", "Nb", "Nb", "Nb", "Nb", "Au", "Au", "Au", "Au", "Au", "Au", "Au", "Au", "Au", "Au", "Nb", "Nb", "Nb", "Nb", "Nb", "Nb", "Nb", "Nb", "Nb", "Nb", "Nb", "Nb", "Nb", "Nb", "Nb", "Au", "Au", "Au", "Au", "Au"], "cartesian_positions_angstrom": [[-3.37, 4.848, -11.344], [0.439, 6.816, -11.151], [3.503, 5.611, -11.002], [-0.365, 3.854, -11.089], [2.656, 2.86, -11.06], [-2.548, 2.778, -9.759], [0.663, 1.616, -9.642], [-1.497, 5.809, -9.359], [-0.013, 8.958, -9.311], [1.328, 4.984, -9.126], [3.688, 5.734, -8.423], [-3.789, 5.186, -8.212], [-1.248, 7.576, -8.133], [-1.284, 2.191, -8.114], [1.299, 7.492, -8.127], [1.271, 2.817, -8.122], [2.566, 2.621, -7.304], [0.018, 2.582, -7.248], [-0.004, 7.571, -7.245], [-2.626, 5.116, -7.227], [-5.05, 5.151, -7.225], [2.532, 7.592, -7.207], [0.081, 5.12, -7.186], [2.444, 5.142, -7.132], [-2.542, 3.822, -6.368], [-0.037, 3.843, -6.33], [-2.565, 6.396, -6.349], [0.017, 8.941, -6.348], [2.572, 3.859, -6.32], [0.025, 1.289, -6.314], [-0.001, 6.362, -6.288], [2.536, 6.378, -6.248], [-3.831, 3.83, -5.434], [1.274, 3.828, -5.416], [-1.265, 8.949, -5.432], [-1.286, 3.84, -5.424], [-3.822, 6.393, -5.42], [-1.293, 6.385, -5.427], [-1.268, 1.275, -5.398], [1.264, 6.383, -5.373], [-3.827, 5.107, -4.523], [-1.275, 7.668, -4.523], [1.279, 2.558, -4.516], [3.844, 5.107, -4.51], [-1.279, 2.557, -4.514], [1.273, 7.672, -4.51], [-1.29, 5.111, -4.515], [1.272, 5.101, -4.501], [5.115, 5.108, -3.613], [-0.002, 2.558, -3.612], [-2.557, 2.558, -3.61], [-2.558, 5.108, -3.614], [2.558, 2.557, -3.616], [2.558, 5.106, -3.608], [-0.006, 5.106, -3.61], [-0.003, 7.668, -3.611], [0.0, 1.278, -2.71], [0.0, 3.832, -2.71], [-2.555, 3.832, -2.71], [-2.555, 6.387, -2.71], [2.555, 3.832, -2.71], [2.555, 6.387, -2.71], [0.0, 6.387, -2.71], [0.0, 8.942, -2.71], [-3.832, 3.832, -1.807], [1.278, 1.278, -1.807], [3.832, 6.387, -1.807], [-1.278, 3.832, -1.807], [-1.278, 6.387, -1.807], [3.832, 3.832, -1.807], [1.278, 3.832, -1.807], [1.278, 6.387, -1.807], [-3.832, 5.11, -0.903], [1.278, 2.555, -0.903], [-1.278, 2.555, -0.903], [-1.278, 5.11, -0.903], [-1.278, 7.665, -0.903], [3.832, 5.11, -0.903], [1.278, 5.11, -0.903], [1.278, 7.665, -0.903], [-2.555, 2.555, 0.0], [-2.555, 5.11, 0.0], [5.11, 5.11, 0.0], [0.0, 2.555, 0.0], [0.0, 5.11, 0.0], [0.0, 7.665, 0.0], [2.555, 2.555, 0.0], [2.555, 5.11, 0.0], [-2.555, 3.832, 0.903], [-2.555, 6.387, 0.903], [0.0, 1.278, 0.903], [0.0, 3.832, 0.903], [0.0, 6.387, 0.903], [0.0, 8.942, 0.903], [2.555, 3.832, 0.903], [2.555, 6.387, 0.903], [3.832, 6.387, 1.807], [-1.278, 3.832, 1.807], [-3.832, 3.832, 1.807], [1.278, 1.278, 1.807], [1.278, 3.832, 1.807], [1.278, 6.387, 1.807], [-1.278, 6.387, 1.807], [3.832, 3.832, 1.807], [-1.278, 2.555, 2.71], [-1.278, 5.11, 2.71], [-3.832, 5.11, 2.71], [1.278, 2.555, 2.71], [1.278, 5.11, 2.71], [1.278, 7.665, 2.71], [-1.278, 7.665, 2.71], [3.832, 5.11, 2.71], [5.111, 5.104, 3.61], [0.001, 2.562, 3.61], [2.557, 7.665, 3.609], [-2.556, 5.109, 3.612], [2.556, 2.557, 3.618], [2.558, 5.106, 3.613], [-0.005, 5.112, 3.612], [-0.003, 7.665, 3.614], [-0.004, 3.844, 4.513], [-2.557, 3.832, 4.513], [0.009, 1.279, 4.507], [2.563, 6.378, 4.507], [-0.005, 8.938, 4.518], [-0.01, 6.385, 4.516], [2.556, 3.832, 4.522], [-2.555, 6.393, 4.522], [1.273, 6.367, 5.402], [-1.256, 1.26, 5.398], [1.274, 8.924, 5.405], [1.272, 3.852, 5.424], [-1.285, 3.839, 5.409], [1.279, 1.296, 5.414], [-1.286, 6.403, 5.438], [-1.276, 8.933, 5.439], [1.285, 7.635, 6.273], [-1.269, 2.553, 6.289], [-3.827, 5.108, 6.304], [1.275, 5.106, 6.33], [1.249, 2.597, 6.333], [3.878, 5.115, 6.331], [-1.315, 5.103, 6.335], [-1.282, 7.67, 6.364], [2.562, 7.59, 7.114], [-0.03, 2.525, 7.177], [-2.604, 5.205, 7.202], [-0.06, 5.123, 7.245], [0.062, 10.143, 7.221], [2.623, 5.136, 7.233], [0.044, 7.613, 7.258], [2.513, 2.622, 7.301], [0.261, 8.887, 8.095], [-2.79, 6.424, 8.1], [2.588, 6.47, 8.107], [-0.051, 6.34, 8.111], [2.625, 3.93, 8.169], [-0.374, 3.715, 8.616], [0.295, 1.667, 9.269], [-2.788, 3.155, 9.27], [1.315, 5.192, 9.324], [-1.554, 5.917, 9.585], [-0.902, 9.035, 9.672], [2.195, 2.735, 11.117], [-3.777, 4.91, 11.183], [3.364, 6.1, 11.11], [0.429, 7.092, 11.2], [-0.627, 3.754, 11.105], [-2.689, 2.898, 12.975], [-1.655, 5.899, 12.864], [0.281, 1.829, 12.992], [-0.782, 9.045, 12.873], [1.358, 4.918, 12.873], [-0.677, 3.917, 14.627], [0.335, 6.983, 14.575], [2.376, 2.841, 14.575], [-3.785, 4.916, 14.583], [3.353, 5.923, 14.632], [1.349, 4.912, 16.146], [-2.745, 2.867, 16.144], [-0.691, 8.999, 16.129], [-1.722, 5.928, 16.128], [0.327, 1.845, 16.141], [-0.711, 3.877, 17.671], [0.339, 6.952, 17.675], [2.406, 2.882, 17.658], [-3.768, 4.91, 17.684], [3.395, 5.915, 17.702], [1.338, 4.916, 19.351], [-2.782, 2.886, 19.417], [-0.667, 8.902, 19.418], [-1.723, 5.936, 19.316], [0.364, 1.876, 19.282]]}}], "notes_on_the_results": {"notes": ["the search could add or remove atoms at the chemical potentials given, as if from a reservoir, and the interface energy includes what that gained; had the two crystals been their only source, with pure elements left over, the same cells would give 3.72 J/m², or less if those elements reacted in turn"]}, "run_times": ["structure search with the learned potential PET-MAD, 2 runs (94 to 193 atoms): 735 to 1,282 s each on 16 vCPUs (AMD EPYC).", "r²SCAN relaxation in our DFT code, 2 runs (94 to 193 atoms): 93 to 745 s each on 16 vCPUs (AMD EPYC, Intel Xeon).", "r²SCAN single point in our DFT code (94 atoms): 132 s on 16 vCPUs (AMD EPYC).", "r²SCAN single point in our DFT code (193 atoms): 156 s on 16 vCPUs (AMD EPYC)."]}